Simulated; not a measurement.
{"property": "adsorption energy", "adsorbate": "ZrCl4", "adsorbate_name": "zirconium tetrachloride", "adsorbate_formula": "Cl4Zr", "surface": "bare monoclinic HfO₂(001)", "series": ["Adsorption of compounds of Zr on bare monoclinic HfO₂(001), changing the ligands", "Adsorption of the compounds MCl4 on bare monoclinic HfO₂(001), changing the central atom M", "Adsorption of ZrCl4 on bare HfO₂, changing its form and face", "Adsorption of ZrCl4 on monoclinic HfO₂(001), changing how the surface is ended"], "definition": "The energy of the slab with one adsorbate, less those of the relaxed clean slab and the free adsorbate, so that a negative one means binding. It has no zero-point, thermal or spin–orbit term.", "method": "Plane-wave PAW DFT, with a dipole correction and Gaussian smearing of 0.01 eV, extrapolated to none. r²SCAN+rVV10 relaxed the slabs at a cutoff of 570 eV with the Γ point. rev-vdW-DF2, RPBE-D3, HSE06-D3 and ωB97M-V are self-consistent single points on those structures, at 510 eV (570 for ωB97M-V). D3 is the dftd3 library's, with zero damping for RPBE and Becke–Johnson damping for HSE06. The free adsorbate is in a box, at Γ. The DFT code's cutoffs are the middle of a smooth edge, and its single points have its search for lower electronic states. The slab's runs have no spin, and that with the adsorbate was tested for a magnetic state.", "slab": "The slab was cut from the bulk crystal, with 4 trilayers, of which the lowest is held. Its back is bare and relaxed. Its cell has 64 O and 32 Hf, and one adsorbate on one side, which is 0.95 per nm².", "search": "The learned potential PET-MAD with D3 and another learned potential proposed poses from 208 starts and 48 further moves. DFT took a few steps in 8 trials, and went on to relax 3. The search was for the whole molecule, and didn't look for its reactions, whose products may lie much lower. Starts were put in contact, so a barrier may lie between the gas and a structure here.", "known_errors": "Against 25 measured energies of small molecules on bare MgO, TiO₂ and ZnO, r²SCAN+rVV10 passed our check. It missed them by 0.12 eV on average (20% of their mean), always binding too strongly, and changes between like cases by 0.08 eV (23%). The other methods' errors in the energies were 9% in rev-vdW-DF2, 17% in RPBE-D3, 24% in HSE06-D3 and 19% in ωB97M-V. None of those adsorbates had Cl or Zr, so this case counts as unchecked. In 76 adsorptions of molecules on silicon and, less often, its oxide and nitride, mostly weak ones, the mean differences from our values corrected to CCSD(T) were 8% (0.05 eV) for r²SCAN+rVV10, 10% for rev-vdW-DF2, 12% for ωB97M-V, 15% for RPBE-D3 and 17% for HSE06-D3. In 70 random cases, two searches that were at least as thorough as this one differed by over 0.05 eV in five (by up to 1.2 eV, or about 50%), and in a sixth only one of them found a minimum with the molecule whole. So a lower structure is missed in a few per cent or more. In 25 cases, 1.3 to 2 times the area moved the energy by 0.02 eV on average (1%), and 0.19 at most. In 27 cases on nine crystalline faces, a slab half as thick again moved it by 0.01 eV on average (1%) and 0.08 at most, but on rutile TiO₂(110) the thickness moved it by up to 0.3 eV (12%).", "notes": ["The energies here count from a higher, metastable form."], "doubts": ["Some of these results are doubtful; see the notes after them."], "adsorption_energy_eV": {"r²SCAN+rVV10": -4.4, "rev-vdW-DF2": -3.67, "RPBE-D3": -3.06, "HSE06-D3": -4.71, "ωB97M-V": -4.65}, "agreement": "The 5 functionals agree on the sign. They span 1.65 eV, or 37% of r²SCAN+rVV10's value.", "in_r²SCAN+rVV10": {"geometry": {"about": "A bond here is a distance within 0.4 Å of the sum of two covalent radii, or 0.3 Å with H.", "binding": "Its Zr is bonded to 2 O of the surface; 2 of its Cl are each bonded to 1 Hf of the surface; 1 of its Cl is bonded to 2 Hf of the surface. Within the slab 2 Hf–O bonds opened and 1 Hf–O bond formed.", "bonds_to_the_surface": {"adsorbate Zr (which had bonds to 4 Cl) to surface O (which had bonds to 2 Hf)": {"ang": [2.0, 2.01], "bond_index_ICOBI": [0.78, 0.81]}, "adsorbate Cl (which had bonds to 1 Zr) to surface Hf (which had bonds to 5 O)": {"ang": [2.55, 2.63, 2.78], "bond_index_ICOBI": [0.56, 0.45, 0.34]}, "adsorbate Cl (which had bonds to 1 Zr) to surface Hf (which had bonds to 6 O)": {"ang": [2.94], "bond_index_ICOBI": [0.23]}}, "height_of_its_lowest_Cl_over_the_outermost_O_ang": 0.61, "its_most_changed_bonds_free_and_adsorbed_ang": {"Zr–Cl": [[2.323, 2.758], [2.323, 2.628], [2.324, 2.504], [2.323, 2.367]]}, "largest_move_in_the_slab_but_for_H_ang": {"O": 2.31}, "shortest_distance_to_its_periodic_images_ang": 5.59}, "parts_of_the_energy_eV": {"straining_the_slab": 2.95, "straining_the_adsorbate": 3.05, "between_its_periodic_images_without_the_slab": 0.0, "joining_the_two_in_those_shapes": -10.4}, "rVV10's_term_within_the_whole_eV": -0.66, "bader_charges_e": {"net_on_the_adsorbate's_atoms": -0.15, "at_its_closest_bonds_before_and_after": {"adsorbate Zr (which had bonds to 4 Cl)": [2.35, 2.51], "surface O (which had bonds to 2 Hf)": [-1.32, -1.31], "surface Hf (which had bonds to 5 O)": [2.65, 2.68], "adsorbate Cl (which had bonds to 1 Zr)": [-0.59, -0.65]}}, "dipole_of_the_free_adsorbate_debye": 0.01, "shift_of_the_vacuum_level_on_adsorption_eV": 0.77, "vibrations": {"about": "Harmonic and unscaled. The slab is fixed but for atoms bonded to the adsorbate (unless 6.5 or more times as heavy as their partner), so some modes are partly the slab's. The zero-point change is with all of it fixed. The adsorbed list has only modes with over 12% of their kinetic energy on the adsorbate, so it may lack the Zr–O stretching against the surface, in which mostly the slab's lighter atom moves. Modes against the surface are rough, and those under 100 cm⁻¹ aren't listed.", "free_per_cm": [425, 423, 422, 373, 105, 104, 104], "adsorbed_per_cm": [419, 393, 359, 312, 293, 280, 240, 223, 215, 210, 201, 196, 191, 187, 178, 175, 168, 153, 136, 124, 120, 116, 104], "change_of_zero_point_energy_on_adsorption_eV": 0.05}, "other_relaxed_structures": [{"binding": "Its Zr is bonded to 2 O of the surface; 2 of its Cl are each bonded to 1 Hf of the surface. Within the slab 2 Hf–O bonds opened and 2 Hf–O bonds formed.", "closest_bonds": ["adsorbate Zr (which had bonds to 4 Cl) to surface O (which had bonds to 2 Hf), 2.05 Å", "adsorbate Cl (which had bonds to 1 Zr) to surface Hf (which had bonds to 5 O), 2.50 Å"], "energy_from_the_same_zero_eV": -4.31}], "structure": {"about": "In Å, from the slab's nearest atom, with z along the outward normal.", "cell_ang": [[10.179, 0.0, 0.0], [0.0, 10.368, 0.0], [0.0, 0.0, 31.0]], "adsorbate": ["Zr -0.76 1.37 1.23", "Cl -2.77 -0.28 0.32", "Cl -0.89 0.89 3.54", "Cl 1.82 1.65 1.63", "Cl -2.88 2.71 1.24"], "nearest_atoms_of_the_slab": ["O 0.00 0.00 0.00", "O -0.14 2.69 -0.16", "Hf 1.64 1.05 -0.84", "Hf -4.08 1.58 -1.01", "O -5.41 2.70 -0.20", "Hf -0.65 -1.42 -1.36", "O -4.46 -0.11 -2.22", "O -2.68 2.67 -1.86", "O -2.37 -2.47 -1.84", "O 3.27 0.02 -0.59", "O -2.20 5.30 -0.52", "O -4.90 -2.74 -0.27", "Hf -1.14 3.91 -1.41", "O -1.69 -0.35 -3.02", "O 2.37 2.66 -1.83", "Hf -5.90 -1.46 -1.46", "O -0.03 2.49 -2.87"]}}, "orbital_levels_from_the_vacuum_eV": {"about": "A thin slab's edges differ from a thick crystal's, and may be those of either face. An empty level within 1.2 eV of the vacuum is left out.", "r²SCAN+rVV10": {"clean_slab_over_the_whole_zone": {"highest_filled": -7.39, "lowest_empty": -3.16}, "free_adsorbate": {"highest_filled": -8.67, "lowest_empty": -3.37}, "with_the_adsorbate_on_the_mesh": {"highest_filled": -8.18, "lowest_empty": -3.92, "shares_of_those_on_the_adsorbate": [0.0, 0.0]}}, "HSE06": {"clean_slab_over_the_whole_zone": {"highest_filled": -8.09, "lowest_empty": -2.76}, "free_adsorbate": {"highest_filled": -9.3, "lowest_empty": -3.11}, "with_the_adsorbate_on_the_mesh": {"highest_filled": -8.93, "lowest_empty": -3.56, "shares_of_those_on_the_adsorbate": [0.03, 0.0]}}}, "notes_on_the_results": {"doubts": ["It counts as whole, but has 1 Zr–Cl bond stretched by over 18%, and so has gone part of the way to a reaction."]}, "runs_below": "They are those on the slab with its adsorbate, and any that ran out of memory. The references' had like inputs, and are left out with their warnings. The first steps were stopped after six on purpose, which the DFT code can call a failure.", "run_times": ["relaxations with a learned potential, and not DFT (101 atoms): 35 s on one shared H100.", "search for poses with the learned potential PET-MAD-S 1.6.0 and D3 (101 atoms): 858 s on 16 vCPUs (Intel Xeon).", "r²SCAN+rVV10 first steps from several poses in the DFT code, 2 runs (101 atoms): 246 to 536 s each on 8 vCPUs (AMD EPYC).", "r²SCAN+rVV10 relaxation, 3 runs (101 atoms): 72 to 121 s each on 8 vCPUs (AMD EPYC).", "r²SCAN+rVV10 forces at displaced structures, for vibrations, in the DFT code (101 atoms): 1,884 s on 8 vCPUs (AMD EPYC).", "r²SCAN+rVV10 single point, 2 runs (101 atoms): 155 to 543 s each on 8 vCPUs (AMD EPYC, Intel Xeon).", "rev-vdW-DF2 and RPBE single points (101 atoms): 50 s on 8 vCPUs (AMD EPYC).", "HSE06 single point (101 atoms): 434 s on 8 vCPUs (AMD EPYC).", "run in the DFT code that needed more memory: 782 s on 8 vCPUs (AMD EPYC).", "ωB97M-V single point (101 atoms): 1,044 s on 16 vCPUs (AMD EPYC)."]}